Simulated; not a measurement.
{"formula": "SrNi5Si3", "space_group": "Cmcm", "property": "band gap", "method": {"name": "HSE06, without phonons or spin–orbit coupling", "program": "dft", "known_error": "In our tests HSE06 closed several narrow gaps, of up to 0.3 eV, and an optical one of 0.75 eV. A zero can also be false where the real crystal has a lower symmetry."}, "structure": {"cell": {"a": 3.685, "b": 11.748, "c": 11.66}, "sites": [["Sr", "4c", 0, 0.1658, 0.25], ["Ni", "4a", 0, 0, 0], ["Ni", "8f", 0, 0.195, 0.5635], ["Ni", "8f", 0, 0.4483, 0.1447], ["Si", "4c", 0, 0.8941, 0.25], ["Si", "8f", 0, 0.383, 0.5355]], "relaxed_in": "r²SCAN", "starting_structure": "a calculated one from the Alexandria database"}, "values": {"band_gap_eV": 0.0}, "ground_state": {"method": "r²SCAN", "program": "dft", "energy_above_hull_meV_per_atom": 0, "band_gap_eV": 0.0, "magnetic_order": "none"}, "run_times": {"this_property": ["HSE06 single point with band energies (18 atoms, 96 k-points, bands at 8 k-points): 94 s on 16 vCPUs (AMD EPYC)."]}}